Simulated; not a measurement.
{"material": "Ba(110) on Ti₂N(110) (anti-rutile structure)", "family": "metal films on conducting carbides and nitrides", "design": {"metal": "Ba(110)", "substrate": "Ti2N(110)"}, "interface": "Ba(110) on Ti₂N(110) (anti-rutile structure)", "metal_structure": "bcc", "model": "A clean film on a clean face, at 0 K. It is strained to a common cell with at least six of its atoms to a layer, and never to a smaller one or a multiple of that, even where the two lattices match, so it usually meets the face at many different sites. The work of adhesion is the work to part them, or twice the metal's surface energy if that is less. The contact angle follows from it by the Young–Dupré equation.", "method": "r²SCAN+rVV10 with PAW at 450 eV, in the DFT code. The learned potential PET-MAD searched for the face's reconstruction and the film's placing, and DFT relaxed the lowest that it found, with the ceramic's lower half held and the film's outer layers rigid. There is no dipole correction. Each material's crystal and surface energy, and an insulator's band edges, were calculated once beforehand, and aren't among this design's timed runs.", "check_against_measurements": {"summary": "The work of adhesion was compared with published wetting, mostly read at second hand (Samsonov 1980, Xiao 1996, Nicholas 1998, Frage 2002, and others). Nearly all is of liquid drops, whose works were divided by 0.78, the median ratio of the liquids' measured tensions to the calculated surface energies. Only six pairs on these crystals were scored, too few for a verdict. Changes between Ag, Cu, Co and Ni on TiN were 0.89 J/m² off, against 1.68 for predicting none. The one change of substrate was 2.7 J/m² off, against a single doubtful angle for Co on ZrN, so the least change is supported only for a change of metal. On TiN and TiC, Ag, Cu, Co and Sn came out 0.5 to 1.2 J/m² too high. Pairs that reacted in the laboratory or were disputed were left out, though some are allowed here, such as Co on TiC. The angle was not scored, and the height is unchecked. Those six are all on the rock salt structure. Two that were found later, Cu on Mo₂C and Ag on Ti₂SnC, were missed by 0.1 and 0.2 J/m². The second was calculated to wet fully, so its value is just twice silver's surface energy. The other structures are unchecked, as are films of Sb, Bi and compounds.", "properties": {"work of adhesion": {"bar": "missed, with an error in a change of 1.30 J/m² where at most 0.45 was allowed, on 4 independent changes where 8 were needed", "least_change_taken_as_resolved": "1.5 J/m²"}}}, "work_of_adhesion_J_per_m2": 0.8, "work_to_part_J_per_m2": 1.73, "work_to_part_before_sides_relax_J_per_m2": 1.93, "work_to_part_by_PET_MAD_J_per_m2": 1.38, "given_back_as_sides_relax_J_per_m2": {"film": 0.15, "ceramic": 0.05}, "contact_angle_degrees": 0, "metal_surface_energy_J_per_m2": 0.4, "ceramic_surface_energy_mean_of_both_faces_J_per_m2": 2.87, "first_layer_above_highest_ceramic_atom_angstrom": 2.34, "first_layer_to_nearest_ceramic_atom": {"Ba–Ti": {"least_angstrom": 3.22, "mean_angstrom": 3.38, "film_atoms": 6, "film_atoms_near_the_least": 5, "near_means_within_angstrom": 0.35}, "Ba–N": {"least_angstrom": 2.88, "mean_angstrom": 3.75, "film_atoms": 6, "film_atoms_near_the_least": 3, "near_means_within_angstrom": 0.35}}, "in_the_top_angstrom_of_a_cell_of_the_bare_face": "1 Ti", "area_angstrom2": 105.1, "film_principal_strains": [0.0044, -0.0168], "angle_as_laid_between_film_shortest_in_plane_bond_and_face_shortest_repeat_degrees": 54.2, "k_mesh": [4, 2, 1], "crystals": ["Ti₂N is indexed in P42/mnm, with a = 4.925 Å, c = 3.019 Å, as DFT relaxed it. It started from the Crystallography Open Database's entry 1100031, which PET-MAD relaxed first."], "structure_relaxed_by_PET_MAD": {"cell_angstrom": [[-6.965, 0.0, 0.0], [0.0, -15.093, 0.0], [0.0, 0.0, 34.238]], "elements": ["Ti", "Ti", "Ti", "Ti", "Ti", "N", "N", "N", "N", "N", "Ti", "Ti", "Ti", "Ti", "Ti", "Ti", "Ti", "Ti", "Ti", "Ti", "N", "N", "N", "N", "N", "Ti", "Ti", "Ti", "Ti", "Ti", "Ti", "Ti", "Ti", "Ti", "Ti", "Ti", "Ti", "Ti", "Ti", "Ti", "Ti", "Ti", "Ti", "Ti", "Ti", "N", "N", "N", "N", "N", "N", "N", "N", "N", "N", "Ti", "Ti", "Ti", "Ti", "Ti", "Ti", "Ti", "Ti", "Ti", "Ti", "N", "N", "N", "N", "N", "Ti", "Ti", "Ti", "Ti", "Ti", "Ti", "Ti", "Ti", "Ti", "Ti", "N", "N", "N", "N", "N", "Ti", "Ti", "Ti", "Ti", "Ti", "Ba", "Ba", "Ba", "Ba", "Ba", "Ba", "Ba", "Ba", "Ba", "Ba", "Ba", "Ba", "Ba", "Ba", "Ba", "Ba", "Ba", "Ba", "Ba", "Ba", "Ba", "Ba", "Ba", "Ba"], "positions_angstrom": [[-3.482, -12.077, 5.5], [-3.482, -9.058, 5.5], [-3.482, -6.04, 5.5], [-3.482, -3.021, 5.5], [-3.482, -0.002, 5.5], [-3.484, -10.567, 6.791], [-3.484, -7.548, 6.791], [-3.484, -4.53, 6.791], [-3.484, -1.511, 6.791], [-3.484, -13.586, 6.791], [-5.59, -10.567, 6.793], [-5.59, -7.548, 6.793], [-5.59, -4.53, 6.793], [-5.59, -1.511, 6.793], [-5.59, -13.586, 6.793], [-1.378, -10.567, 6.791], [-1.378, -7.548, 6.791], [-1.378, -4.53, 6.791], [-1.378, -1.511, 6.791], [-1.378, -13.585, 6.791], [-0.001, -12.076, 6.722], [-0.001, -9.058, 6.722], [-0.001, -6.039, 6.722], [-0.001, -3.02, 6.722], [-0.001, -0.002, 6.722], [-3.483, -12.076, 8.202], [-3.483, -9.057, 8.202], [-3.483, -6.038, 8.202], [-3.483, -3.02, 8.202], [-3.483, -0.001, 8.202], [-0.001, -12.075, 8.864], [-0.001, -9.056, 8.864], [-0.001, -6.037, 8.864], [-0.001, -3.019, 8.864], [-0.001, -0.0, 8.864], [-2.067, -10.565, 10.272], [-2.067, -7.546, 10.272], [-2.067, -4.528, 10.272], [-2.067, -1.509, 10.272], [-2.067, -13.584, 10.272], [-4.898, -10.565, 10.272], [-4.898, -7.546, 10.272], [-4.898, -4.528, 10.272], [-4.898, -1.509, 10.272], [-4.898, -13.584, 10.272], [0.0, -10.565, 10.272], [0.0, -7.546, 10.272], [0.0, -4.528, 10.272], [0.0, -1.509, 10.272], [0.0, -13.584, 10.272], [-3.482, -12.074, 10.272], [-3.482, -9.056, 10.272], [-3.482, -6.037, 10.272], [-3.482, -3.019, 10.272], [-3.482, 0.0, 10.272], [0.002, -12.069, 11.695], [0.002, -9.06, 11.688], [0.002, -6.036, 11.668], [0.002, -3.02, 11.698], [0.002, 0.0, 11.667], [-3.481, -12.055, 12.356], [-3.481, -9.076, 12.352], [-3.482, -6.026, 12.341], [-3.481, -3.021, 12.358], [-3.482, -0.009, 12.343], [-3.484, -10.563, 13.836], [-3.485, -7.544, 13.773], [-3.485, -4.516, 13.8], [-3.485, -1.518, 13.798], [-3.485, -13.58, 13.776], [-5.586, -10.56, 13.779], [-5.565, -7.541, 13.638], [-5.58, -4.536, 13.717], [-5.578, -1.504, 13.701], [-5.568, -13.588, 13.652], [-1.381, -10.56, 13.779], [-1.402, -7.542, 13.637], [-1.386, -4.536, 13.717], [-1.39, -1.505, 13.7], [-1.399, -13.587, 13.652], [-0.0, -12.084, 13.852], [0.001, -9.04, 13.839], [-0.0, -6.047, 13.81], [-0.0, -3.019, 13.861], [-0.001, 0.005, 13.808], [-3.485, -12.108, 15.147], [-3.485, -9.016, 15.139], [-3.488, -6.038, 15.096], [-3.485, -3.015, 15.166], [-3.489, 0.008, 15.098], [-0.003, -2.94, 16.753], [-3.477, -5.543, 18.366], [-0.002, -7.984, 16.648], [-3.491, -10.478, 18.373], [-0.004, -12.932, 16.699], [-3.474, -0.322, 18.346], [-0.003, -0.375, 21.367], [-3.489, -2.906, 21.859], [-0.006, -5.44, 21.369], [-3.49, -7.932, 21.911], [-0.009, -10.455, 21.373], [-3.491, -12.973, 21.903], [-0.016, -2.896, 25.196], [-3.498, -5.412, 25.196], [-0.016, -7.927, 25.196], [-3.498, -10.443, 25.196], [-0.016, -12.958, 25.196], [-3.498, -0.381, 25.196], [-0.016, -0.381, 28.738], [-3.498, -2.896, 28.738], [-0.016, -5.412, 28.738], [-3.498, -7.927, 28.738], [-0.016, -10.443, 28.738], [-3.498, -12.958, 28.738]]}, "structure_relaxed_by_DFT": {"cell_angstrom": [[-6.965, 0.0, 0.0], [0.0, -15.093, 0.0], [0.0, 0.0, 34.238]], "elements": ["Ti", "Ti", "Ti", "Ti", "Ti", "N", "N", "N", "N", "N", "Ti", "Ti", "Ti", "Ti", "Ti", "Ti", "Ti", "Ti", "Ti", "Ti", "N", "N", "N", "N", "N", "Ti", "Ti", "Ti", "Ti", "Ti", "Ti", "Ti", "Ti", "Ti", "Ti", "Ti", "Ti", "Ti", "Ti", "Ti", "Ti", "Ti", "Ti", "Ti", "Ti", "N", "N", "N", "N", "N", "N", "N", "N", "N", "N", "Ti", "Ti", "Ti", "Ti", "Ti", "Ti", "Ti", "Ti", "Ti", "Ti", "N", "N", "N", "N", "N", "Ti", "Ti", "Ti", "Ti", "Ti", "Ti", "Ti", "Ti", "Ti", "Ti", "N", "N", "N", "N", "N", "Ti", "Ti", "Ti", "Ti", "Ti", "Ba", "Ba", "Ba", "Ba", "Ba", "Ba", "Ba", "Ba", "Ba", "Ba", "Ba", "Ba", "Ba", "Ba", "Ba", "Ba", "Ba", "Ba", "Ba", "Ba", "Ba", "Ba", "Ba", "Ba"], "positions_angstrom": [[-3.482, -12.077, 5.5], [-3.482, -9.058, 5.5], [-3.482, -6.04, 5.5], [-3.482, -3.021, 5.5], [-3.482, -0.002, 5.5], [-3.484, -10.567, 6.791], [-3.484, -7.548, 6.791], [-3.484, -4.53, 6.791], [-3.484, -1.511, 6.791], [-3.484, -13.586, 6.791], [-5.59, -10.567, 6.793], [-5.59, -7.548, 6.793], [-5.59, -4.53, 6.793], [-5.59, -1.511, 6.793], [-5.59, -13.586, 6.793], [-1.378, -10.567, 6.791], [-1.378, -7.548, 6.791], [-1.378, -4.53, 6.791], [-1.378, -1.511, 6.791], [-1.378, -13.585, 6.791], [-0.001, -12.076, 6.722], [-0.001, -9.058, 6.722], [-0.001, -6.039, 6.722], [-0.001, -3.02, 6.722], [-0.001, -0.002, 6.722], [-3.483, -12.076, 8.202], [-3.483, -9.057, 8.202], [-3.483, -6.038, 8.202], [-3.483, -3.02, 8.202], [-3.483, -0.001, 8.202], [-0.001, -12.075, 8.864], [-0.001, -9.056, 8.864], [-0.001, -6.037, 8.864], [-0.001, -3.019, 8.864], [-0.001, -0.0, 8.864], [-2.067, -10.565, 10.272], [-2.067, -7.546, 10.272], [-2.067, -4.528, 10.272], [-2.067, -1.509, 10.272], [-2.067, -13.584, 10.272], [-4.898, -10.565, 10.272], [-4.898, -7.546, 10.272], [-4.898, -4.528, 10.272], [-4.898, -1.509, 10.272], [-4.898, -13.584, 10.272], [0.0, -10.565, 10.272], [0.0, -7.546, 10.272], [0.0, -4.528, 10.272], [0.0, -1.509, 10.272], [0.0, -13.584, 10.272], [-3.482, -12.074, 10.272], [-3.482, -9.056, 10.272], [-3.482, -6.037, 10.272], [-3.482, -3.019, 10.272], [-3.482, 0.0, 10.272], [-0.001, -12.07, 11.691], [-0.001, -9.061, 11.686], [-0.0, -6.034, 11.672], [-0.0, -3.02, 11.7], [-0.0, -0.002, 11.67], [-3.483, -12.061, 12.346], [-3.483, -9.072, 12.343], [-3.483, -6.024, 12.339], [-3.483, -3.02, 12.354], [-3.483, -0.01, 12.338], [-3.484, -10.568, 13.781], [-3.483, -7.556, 13.742], [-3.483, -4.513, 13.778], [-3.483, -1.527, 13.775], [-3.483, -13.573, 13.747], [-5.59, -10.563, 13.779], [-5.573, -7.54, 13.649], [-5.586, -4.545, 13.745], [-5.584, -1.495, 13.73], [-5.576, -13.594, 13.664], [-1.378, -10.563, 13.784], [-1.392, -7.541, 13.65], [-1.38, -4.544, 13.745], [-1.382, -1.495, 13.73], [-1.39, -13.594, 13.665], [-0.001, -12.082, 13.857], [-0.001, -9.047, 13.846], [-0.001, -6.052, 13.818], [-0.0, -3.019, 13.881], [-0.001, 0.009, 13.812], [-3.484, -12.095, 15.099], [-3.484, -9.035, 15.088], [-3.483, -6.054, 15.053], [-3.483, -3.018, 15.133], [-3.483, 0.011, 15.049], [0.001, -2.93, 16.756], [-3.476, -5.543, 18.253], [0.005, -7.99, 16.641], [-3.469, -10.462, 18.267], [0.005, -12.926, 16.676], [-3.476, -0.311, 18.248], [-0.005, -0.365, 21.361], [-3.489, -2.909, 21.749], [-0.005, -5.447, 21.356], [-3.488, -7.949, 21.808], [-0.002, -10.447, 21.329], [-3.488, -12.957, 21.801], [-0.015, -2.901, 25.171], [-3.497, -5.417, 25.171], [-0.015, -7.932, 25.171], [-3.497, -10.448, 25.171], [-0.015, -12.963, 25.171], [-3.497, -0.386, 25.171], [-0.015, -0.386, 28.713], [-3.497, -2.901, 28.713], [-0.015, -5.417, 28.713], [-3.497, -7.932, 28.713], [-0.015, -10.448, 28.713], [-3.497, -12.963, 28.713]]}, "work_of_adhesion_is_capped": "The calculated work to part is larger than the metal's own work of cohesion, so the work of adhesion is the latter. The work to part is the interface's, and a margin of under about 0.1 J/m² doesn't settle which would break first.", "notes_on_the_results": {"warnings": ["In every placing that PET-MAD tried, some atom left its layer, so this interface is not abrupt."]}, "run_times": ["search of a film's placings with PET-MAD (114 atoms): 137 s on 16 vCPUs (AMD EPYC).", "r²SCAN+rVV10 relaxation of a slab, 5 runs (24 to 114 atoms): 21 to 332 s each on 16 vCPUs (AMD EPYC, Intel Xeon)."]}